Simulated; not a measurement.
{"series": "Films of CaPd2P2 (space group I4/mmm) with diffuse faces", "what_changes": "the face and the current's direction", "about": "These values are gathered from the members' own records, and the series may have further members that aren't given here. A pair of members is compared in the methods that have both. The methods disagree on it if two put it in opposite orders, each by more than any stated margin, and it's otherwise too close to tell if one is within that margin. Signs are counted likewise. A percentage is null where the mean size is within the margin. Agreement between methods doesn't show that they're right.", "quantities": [{"quantity": "the resistivity at 10 nm and 295 K, in µΩ cm", "methods_and_checks": ["Plane-wave PAW DFT, on perfect crystals, each at its functional's own 0 K lattice. Each film or square line is a flawless single crystal at 295 K, with the bulk's bands, and with walls that are assumed to scatter every electron diffusely. Grain boundaries, liners, surface states and confinement are left out, so the narrowest widths only show that model's limit. It's solved in the relaxation-time approximation, in which each state takes the transport time of the nearest patch of the Fermi surface in the bulk's full Boltzmann solution for scattering by phonons. A mean is over 192 evenly spread orientations, as for long grains in series. This model passed its lab check on elemental metals' films. With diffuse faces the main method differed from 16 measured rises in resistivity of thin single-crystal films, of 6 elemental metals and nearly all from one laboratory, by 39% on average (12 too low), where our limit for passing is 50%, and gave about half of the one magnet's. It differed from 12 less certain values by a factor of 1.5 on average. An earlier study of this model missed a stricter limit on more films. Lines are unchecked. No compound has a firm check. The indices count a conventional cell whose a, b and c are 4.14, 4.14 and 9.70 Å."], "members": [{"member": "(001), with the current along [100]", "r²SCAN": 42.5, "PBEsol": 37.8, "RPBE": 45.2, "r²SCAN with spin–orbit coupling": 43.1}, {"member": "(001), with the current at right angles to [100]", "r²SCAN": 42.5, "PBEsol": 37.8, "RPBE": 45.2, "r²SCAN with spin–orbit coupling": 43.1}, {"member": "(100), with the current along [010]", "r²SCAN": 36.4, "PBEsol": 32.1, "RPBE": 39.2, "r²SCAN with spin–orbit coupling": 37.1}, {"member": "(100), with the current at right angles to [010]", "r²SCAN": 14.7, "PBEsol": 13.5, "RPBE": 15.7, "r²SCAN with spin–orbit coupling": 14.9}, {"member": "(110), with the current along [1-11]", "r²SCAN": 21.8, "PBEsol": 19.8, "RPBE": 23.1, "r²SCAN with spin–orbit coupling": 22.1}, {"member": "(110), with the current at right angles to [1-11]", "r²SCAN": 33.0, "PBEsol": 29.2, "RPBE": 34.5, "r²SCAN with spin–orbit coupling": 33.4}, {"member": "(101), with the current along [010]", "r²SCAN": 38.9, "PBEsol": 34.5, "RPBE": 41.6, "r²SCAN with spin–orbit coupling": 39.6}, {"member": "(101), with the current at right angles to [010]", "r²SCAN": 19.0, "PBEsol": 17.2, "RPBE": 20.2, "r²SCAN with spin–orbit coupling": 19.3}, {"member": "(111), with the current along [1-10]", "r²SCAN": 39.3, "PBEsol": 34.6, "RPBE": 41.3, "r²SCAN with spin–orbit coupling": 39.8}, {"member": "(111), with the current at right angles to [1-10]", "r²SCAN": 16.8, "PBEsol": 15.3, "RPBE": 17.9, "r²SCAN with spin–orbit coupling": 17.0}], "agreement": {"margin": 0.3, "all methods": {"on_each_member's_sign": {"agree": 10, "disagree": 0}, "on_each_pair's_order": {"agree": 43, "disagree": 0, "too_close_to_tell": 2}}, "PBEsol against r²SCAN": {"on_each_member's_sign": {"agree": 10, "disagree": 0}, "on_each_pair's_order": {"agree": 43, "disagree": 0, "too_close_to_tell": 2}, "mean_difference": -3.31, "mean_absolute_difference_as_percent_of_the_mean_size": 10.9, "mean_absolute_difference_in_changes_between_members_as_percent_of_their_mean_size": 13.0}, "RPBE against r²SCAN": {"on_each_member's_sign": {"agree": 10, "disagree": 0}, "on_each_pair's_order": {"agree": 43, "disagree": 0, "too_close_to_tell": 2}, "mean_difference": 1.9, "mean_absolute_difference_as_percent_of_the_mean_size": 6.2, "mean_absolute_difference_in_changes_between_members_as_percent_of_their_mean_size": 6.8}, "r²SCAN with spin–orbit coupling against r²SCAN": {"on_each_member's_sign": {"agree": 10, "disagree": 0}, "on_each_pair's_order": {"agree": 43, "disagree": 0, "too_close_to_tell": 2}, "mean_difference": 0.45, "mean_absolute_difference_as_percent_of_the_mean_size": 1.5, "mean_absolute_difference_in_changes_between_members_as_percent_of_their_mean_size": 1.8}}}]}